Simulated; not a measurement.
{"formula": "Al2SiO5", "space_group": "P-1", "property": "point defect", "of": {"defect": "Si on Al's site", "site": ["Al", "2i", 0.042, 0.3246, 0.296]}, "method": {"name": "r²SCAN supercell at one k-point, searched from several starting structures in PBEsol, relaxed in VASP, given its energies by single points in our DFT code, corrected for its size, and set against HSE06's band edges, with VASP's changes of energy in a larger supercell of 224 atoms", "program": "VASP 6.6.1 for the supercells' structures, with our DFT code for their energies, our DFT code for the band edges and the permittivity, and pydefect 0.10.1 for the correction", "known_error": "This sort of defect wasn't checked systematically, but donors' levels deeper than 0.1 eV were 0.4 eV from measured ones on average, and anion vacancies' 0.6 eV; formation energies were 0.5 eV off for Schottky and Frenkel pairs, nearly all in halides, and a like calculation of neutral oxygen vacancies was 0.8 eV off; those tests had no larger supercell. All those tests but the oxygen vacancies' had VASP's energies for the supercells, and not our DFT code's. The cells weren't relaxed again in our DFT code, which would usually change the energies only slightly."}, "notes": ["Only the nearest neighbours are listed, so longer bonds may be left out. An element's sites are numbered in the order in which the structure lists them. HSE06 often makes so wide a gap too narrow, by a few tenths of an eV or, in the widest, by over 2 eV, so levels may lie further from one edge or both than is given, and one just inside the true gap may be missed. The edges' error also passes into the formation energies of charged states, and of those with a shallow or localised carrier.", "The remaining notes are on the crystal's structure and ground state.", "The gap in r²SCAN is typically 20 to 30% too narrow, by our tests."], "caution": "Some of these results are doubtful; see the notes after them.", "structure": {"cell": {"a": 5.572, "b": 7.126, "c": 7.851, "alpha": 74, "beta": 89.98, "gamma": 78.88}, "sites": [["Al", "2i", 0.042, 0.3246, 0.296], ["Al", "2i", 0.1405, 0.9004, 0.3864], ["Al", "2i", 0.3357, 0.1115, 0.083], ["Al", "2i", 0.4504, 0.7028, 0.6988], ["Si", "2i", 0.2065, 0.7037, 0.065], ["Si", "2i", 0.3106, 0.2912, 0.6684], ["O", "2i", 0.0344, 0.2911, 0.0533], ["O", "2i", 0.0711, 0.2823, 0.5547], ["O", "2i", 0.1392, 0.8785, 0.6307], ["O", "2i", 0.1669, 0.8914, 0.1524], ["O", "2i", 0.2558, 0.4983, 0.2309], ["O", "2i", 0.2555, 0.501, 0.7249], ["O", "2i", 0.3192, 0.1223, 0.3151], ["O", "2i", 0.3711, 0.1094, 0.8532], ["O", "2i", 0.4352, 0.7167, 0.9354], ["O", "2i", 0.4549, 0.7249, 0.4546]], "relaxed_in": "r²SCAN", "starting_structure": "a measured one from the Crystallography Open Database"}, "values": {"host_band_gap_eV": 7.7, "stable_charges": null, "transition_levels": [{"charges": "+1/0", "above_valence_band_eV": null, "below_conduction_band_eV": null}, {"charges": "0/-1", "above_valence_band_eV": null, "below_conduction_band_eV": null}], "formation_energy_with_fermi_level_at_valence_band_top_eV": {"+1": -3.23, "0": null, "-1": 10.56}, "formation_energy_with_fermi_level_in_mid_gap_eV": 0.62, "growth_for_these_energies": {"favours_the_defect": "most", "chemical_potentials_from_elements_at_0_K_eV": {"Si": 0.0, "Al": -1.5}, "in_equilibrium_with": ["elemental Si", "solid SiO₂ from the Materials Project"]}, "opposite_growth": {"chemical_potentials_from_elements_at_0_K_eV": {"Si": -6.91, "Al": -6.62}, "in_equilibrium_with": ["O₂ gas at 1000 K and 1 bar", "solid Al₂O₃ from the Materials Project"], "adds_to_formation_energy_eV": 1.78}, "unpaired_electrons": {"+1": 0, "0": 1, "-1": 0}}, "ground_state": {"method": "r²SCAN", "program": "our DFT code", "energy_above_hull_meV_per_atom": 0, "magnetic_order": "none"}, "notes_on_the_results": {"notes": ["Charges from +1 to −1 were calculated, in a supercell of 96 atoms whose images lie 9.6 Å apart. There, at one mean-value k-point, away from Γ, VASP relaxed 62 defect structures with PBEsol, and then, with r²SCAN, the best at each charge that the defect held. A relaxation stops, often at its first step in the second functional, once it is predicted to gain under 4 meV more in the first or 8 meV in the second, and that gain is counted. One that runs out of steps may have up to 50 meV left. The size correction (after Kumagai and Oba) uses a static permittivity of 7.7 to 8.3 by axis. Each of three sites of Al had its own search through the charges. The numbers here are for the site Al1, on which the defect costs least in r²SCAN, to within 0.05 eV, at a charge of 0. Of the four sites that Al has, only three were calculated.", "Aligned by the mean electrostatic potential, HSE06's valence-band top lies 0.93 eV below r²SCAN's, and its conduction-band bottom 0.14 eV above r²SCAN's, whose gap is 6.63 eV with the supercell's settings. Unless it is said below, a deep level stays put while those edges move, so its depth changes by that edge's shift.", "The formation energies and levels are from single points in our DFT code with r²SCAN, at the same k-point, on the structures that VASP relaxed: the perfect cell's and the defect's at charges of +1, 0 and −1, and also as the trapped electron distorts it. The elements' energies are our DFT code's too, as the chemical potentials are. The structures, the spins, the orbitals that decide which states count, the changes in the larger supercell and the relaxation that follows a capture are VASP's. So are r²SCAN's own gap and band edges above. Any other structure's energy is VASP's, plus the two codes' difference at the nearest of those charges.", "With r²SCAN, VASP also relaxed the states that are stable or nearly so in a larger supercell, of 224 atoms whose images lie 13.2 Å apart, and corrected them likewise. That changed their energies by +0.02 eV at +1, −0.01 eV at 0 with the electron trapped and −0.01 eV at −1. The results include those changes, while the structures, the relaxation that follows a capture and any other state's energy are the first cell's. Counting from the valence-band top, the first cell alone gave (+1/0) at 6.40 eV; (0/−1) unsettled at 7.43 eV. Not all of that is settled.", "The charges' crossing (+1/−1) lies 6.90 eV above the valence-band top.", "At a charge of +1, it has 6 O at 1.77 to 1.89 Å, where Al had 6 O at 1.85 to 1.99 Å. At a charge of −1, it has 6 O at 1.90 to 2.30 Å, where Al had 6 O at 1.85 to 1.99 Å. At a charge of 0 the defect has the localised electron. 45% of its orbital is on one Si, with 41% in all on four O nearby. The Si's 6 bonds to O, of 1.77 to 1.89 Å, lengthen by between 0.00 and 0.35 Å.", "The following capture's numbers are only for information, and aren't settled, since the energy of one of its two charges isn't. At a charge of 0 the defect can capture a hole from the valence-band top, which frees 6.36 eV. The atoms then move, by 2.5 amu^½ Å in mass-weighted distance, and give 2.78 eV to phonons, so the emission peaks at 3.58 eV. Of that relaxation, 0.45 eV is the correction for the cell's size, mostly for the ions' polarisation beyond it. The motion and its forces are only those within the cell. By the forces that set off that motion, the phonons' mean energy is 67 meV, and so the Huang–Rhys factor is 42. That makes the band 1.01 eV wide at half its height in the cold, and 1.09 eV at 300 K. The two states' parabolas cross 1.2 eV up, which is the classical barrier to capture without light. Any error in HSE06's gap passes into these energies.", "The levels on the other sites are only for information, and are from r²SCAN's energies in the first supercell, counted from HSE06's valence-band top. On Al3 it costs 0.06 eV more in mid-gap, and has (+1/0) at 6.42 eV; (0/−1) unsettled at 7.49 eV. On Al4 it costs 0.27 eV more in mid-gap, and has (+1/0) at 6.33 eV; (0/−1) unsettled at 7.46 eV.", "At a charge of 0 the electron is loosely trapped. In our tests such ones came out up to 1.1 eV deeper than in HSE06, so that charge's energy and levels aren't settled.", "These numbers aren't settled, and are only for information. The charges that came out stable are +1, 0 and −1. With the Fermi level at the valence-band top, the formation energy came out at 3.13 eV at a charge of 0. A localised carrier's energy is from an orbital of the distorted cell without it, and moves with its band edge from r²SCAN to HSE06. Counted from the valence-band top, the runs put the level (+1/0) at 6.36 eV and the level (0/−1) at 7.43 eV.", "O₂ is taken as no richer than at 1000 K and 1 bar, and all else is at 0 K. With the Fermi level less than 3.23 eV above the valence-band top its energy is below zero, so it would form until it had pushed the Fermi level back."]}, "run_times": {"this_property": ["Our DFT code, r²SCAN single point (32 atoms, 36 k-points): 6 s on 16 vCPUs (AMD EPYC).", "Our DFT code, HSE06 single point with band energies (32 atoms, 24 k-points, bands at 5 k-points): 2.2 min on 16 vCPUs (AMD EPYC).", "Our DFT code, r²SCAN single point with band energies (32 atoms, 72 k-points, bands at 4 k-points): 13 s on 16 vCPUs (AMD EPYC).", "Our DFT code, r²SCAN DFPT Γ-point phonons, permittivity and Born charges with their ground state (32 atoms, 36 k-points, further k-points of its own for the field's response): 88 s on 16 vCPUs (AMD EPYC).", "pydefect, finite-size charge corrections, 87 runs: 2 to 5 s each on 4 vCPUs, summing to 4.1 min.", "Our DFT code, r²SCAN single point, 5 runs (96 atoms, 1 k-point): from 21 s to 4.2 min (spin-polarised) on 4 vCPUs (Intel Xeon), summing to 5.8 min.", "Our DFT code, r²SCAN single point with band energies (32 atoms, 72 k-points, bands at 13 k-points): 4.5 min on 4 vCPUs (Intel Xeon).", "Its runs, timed or not, include those on the perfect crystal, and any on an element, but not those behind its hull of competing phases."]}}